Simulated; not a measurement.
{"formula": "TlAgPbCl4", "space_group": "P2_1/m", "property": "orbital make-up of the electronic states", "method": {"name": "r²SCAN+rVV10, with Löwdin's projections of the states", "program": "our DFT code", "known_error": "In our tests on 61 crystals, our DFT code and VASP agreed within 0.05 eV on a centre and 1 point on a share nine times in ten, but another choice of orbitals often changes a share by 10 to 60% of itself, and typically moves a centre by 0.1 eV, or by 0.3 for an early metal's d and 0.7 for a metal's p."}, "notes": ["Our DFT code projects the states on free atoms' orbitals, made orthogonal by Löwdin's method, and our own script averages over energy, so counts and shares are approximate.", "A shell's centre is the mean energy of the middle 80% of its filled states, over all its element's atoms, and its marks are the means around their 10% and 90% points. Its count includes its share of the bonds, so a formally empty shell has one too.", "Energies are from the valence-band top, and states are counted down to −12 eV, or −17 for Tl 6s, Tl 6p, Pb 6s, Pb 6p and Cl 3p. A shell may have gaps between its marks, so its centre is a mean and needn't be a level. Weight in a distant band can pull a mark far out, and the centre too.", "The shares of the highest filled and the lowest empty state are means over any states that are degenerate with them. Those within 0.3 eV can differ, since a flatter band nearby can outweigh that state.", "The rest of the states lies in shells that aren't named, such as most elements' outer s, or in no orbital, as between the atoms. Most metals' empty p shells aren't projected on, so their neighbours' counts and shares take in part of that weight.", "These states are calculated without spin–orbit coupling, which would split Pb 6p and Tl 6p.", "The remaining notes are on the crystal's structure and ground state.", "r²SCAN+rVV10 puts Cu's and Ag's filled d levels too high, so such a compound's gap is typically 1 to 2 eV too narrow, and can close.", "With spin–orbit coupling a gap in r²SCAN+rVV10 is usually too narrow, so it needn't be nearer the real one than the gap without."], "structure": {"cell": {"a": 6.917, "b": 6.697, "c": 8.792, "beta": 111.15}, "sites": [["Tl", "2e", 0.2344, 0.25, 0.0557], ["Ag", "2e", 0.7489, 0.25, 0.7073], ["Pb", "2e", 0.2333, 0.25, 0.5633], ["Cl", "2e", 0.548, 0.25, 0.397], ["Cl", "2e", 0.5638, 0.25, 0.8979], ["Cl", "4f", 0.0315, 0.5102, 0.7167]], "relaxed_in": "r²SCAN+rVV10", "starting_structure": "a calculated one from the Alexandria database"}, "values": {"filled_shells": {"Tl 6s": {"electrons_per_atom": 1.9, "centre_eV": -3.4, "lower_mark_eV": -4.8, "upper_mark_eV": -0.7}, "Tl 6p": {"electrons_per_atom": 0.7, "centre_eV": null, "lower_mark_eV": null, "upper_mark_eV": -0.9}, "Ag 4d": {"electrons_per_atom": 9.9, "centre_eV": -1.92, "lower_mark_eV": -3.4, "upper_mark_eV": -0.4}, "Pb 6s": {"electrons_per_atom": 2.0, "centre_eV": -6.35, "lower_mark_eV": -7.6, "upper_mark_eV": -1.0}, "Pb 6p": {"electrons_per_atom": 1.2, "centre_eV": null, "lower_mark_eV": null, "upper_mark_eV": -1.7}, "Cl 3p": {"electrons_per_atom": 5.5, "centre_eV": -2.11, "lower_mark_eV": -3.8, "upper_mark_eV": -0.5}}, "shares_within_0.3_eV_of_the_valence_band_top_percent": {"Cl 3p": 58, "Ag 4d": 34, "Tl 6s": 4, "Tl 6p": 1, "Pb 6s": 1, "the rest": 1}, "shares_within_0.3_eV_of_the_conduction_band_bottom_percent": {"Tl 6p": 43, "Pb 6p": 26, "Cl 3p": 9, "Ag 4d": 1, "Tl 6s": 1, "the rest": 20}, "shares_of_the_highest_filled_state_percent": {"Cl 3p": 65, "Ag 4d": 34, "the rest": 1}, "shares_of_the_lowest_empty_state_percent": {"Tl 6p": 46, "Pb 6p": 25, "Cl 3p": 8, "Ag 4d": 1, "the rest": 19}}, "ground_state": {"method": "r²SCAN+rVV10", "program": "our DFT code", "energy_above_hull_meV_per_atom": 71, "magnetic_order": "none"}, "notes_on_the_results": {"notes": ["Part of Tl 6p lies far down, among the s bands, which pull its lower mark down to −14.5 eV, and can pull its centre too, which comes out at −4.90 eV, so neither is given as a value.", "Part of Pb 6p lies far down, among the s bands, which pull its lower mark down to −14.5 eV, and can pull its centre too, which comes out at −4.47 eV, so neither is given as a value."]}, "run_times": {"this_property": ["Our DFT code, r²SCAN+rVV10 single point with density of states (14 atoms, 48 k-points, 567-point k-mesh for the density of states): 49 s on 16 vCPUs (Intel Xeon)."]}}